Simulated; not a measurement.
{"formula": "Ca2Pd3InGa4", "space_group": "P-4m2", "property": "Bader charges", "method": {"name": "r²SCAN, with Bader's analysis of the density", "program": "our DFT code", "known_error": "In our tests on over 100 crystals, our DFT code's and VASP's mean charges of an element differed by 0.01 e in the median, and by about 0.3 e at most, in perchlorates, where our DFT code's match a calculation with all the electrons."}, "notes": ["Sites are numbered by element in the order of the structure's list, and are given only where an element's atoms differ by 0.05 e or more.", "A Bader charge is not an oxidation state: in a salt it's usually smaller, and in an alloy it also counts how the atoms share the space.", "Our own script averages the atoms' charges, and gives any maximum of the density on a bond between two like atoms of a non-metal or metalloid to those atoms.", "Electrons between the atoms, as in an electride, count as an atom's unless the density has a maximum there."], "values": {"mean_charges_e": {"Ca": 1.43, "Pd": -1.02, "In": 0.05, "Ga": 0.04}, "charges_of_unlike_sites_e": {"Pd1": -0.81, "Pd2": -1.13, "Ga1": 0.26, "Ga2": 0.25, "Ga3": -0.18}, "mean_basin_volumes_Å3": {"Ca": 14.3, "Pd": 24.1, "In": 22.1, "Ga": 18.4}}, "structure": {"cell": {"a": 4.229, "c": 11.004}, "sites": [["Ca", "2g", 0, 0.5, 0.2588], ["Pd", "1a", 0, 0, 0], ["Pd", "2g", 0, 0.5, 0.6261], ["In", "1b", 0.5, 0.5, 0], ["Ga", "1c", 0.5, 0.5, 0.5], ["Ga", "1d", 0, 0, 0.5], ["Ga", "2g", 0, 0.5, 0.8504]], "relaxed_in": "r²SCAN", "starting_structure": "a calculated one from the Alexandria database"}, "ground_state": {"method": "r²SCAN", "program": "our DFT code", "energy_above_hull_meV_per_atom": 53, "magnetic_order": "none"}, "run_times": {"this_property": ["Our DFT code, r²SCAN single point with Bader charges (10 atoms, 432 k-points): 34 s on 4 vCPUs (AMD EPYC)."]}}